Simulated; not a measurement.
{"formula": "LaPdAuGe2", "space_group": "P4/nmm", "property": "surface energy and work function", "of": {"face": "(0 0 1)", "terminations": ["Pd, with 2 Ge at 1.21 Å beneath it as cut", "La, with Ge at 1.15 Å beneath it as cut"]}, "method": {"name": "r²SCAN on a slab", "program": "dft", "known_error": "In our r²SCAN tests, work functions were 0.2 eV too low on average and up to 0.7 (37 faces of 16 crystals), and five elements' mean surface energies within 21% of measurement; compounds' are untested."}, "notes": ["The surface stress is rough: in our test on one face of a metal, it went from 0.8 to 1.9 N/m with the mesh and the thickness.", "The cut breaks 20.4 La–Ge (3.36 Å), 20.4 La–Pd (3.39 Å) and 5.1 Pd–Ge (2.46 Å) bonds per nm², for the two new faces together.", "The slab's two sides differ, so its energy and stress are their means, and any pair of numbers is in the order of the terminations.", "The slab is bare and stoichiometric. A learned potential (PET-OMat) chose its cut and starting positions, from which r²SCAN relaxed it, with its middle held. A reconstruction may have been missed, and no other thickness was tried.", "The values leave out spin–orbit coupling."], "values": {"mean_surface_energy_J_per_m2": 1.37, "work_function_eV": [4.53, 2.33], "mean_tensile_surface_stress_averaged_over_directions_N_per_m": 0.5, "outer_atoms_move_out_from_slab_middle_A": [{"Pd": -0.1}, {"La": -0.4}]}, "structure": {"origin_choice": 2, "cell": {"a": 4.427, "c": 10.278}, "sites": [["La", "2c", 0.25, 0.25, 0.2546], ["Pd", "2c", 0.25, 0.25, 0.6179], ["Au", "2a", 0.75, 0.25, 0], ["Ge", "2b", 0.75, 0.25, 0.5], ["Ge", "2c", 0.25, 0.25, 0.8573]], "relaxed_in": "r²SCAN", "starting_structure": "a guess, made by putting other elements into another crystal's structure, and relaxing or resizing it with learned potentials", "slab": {"atoms": 20, "thickness_A": 20.6, "surface_cell": {"a": 4.43, "b": 4.43, "gamma": 90.0}}}, "ground_state": {"method": "r²SCAN", "program": "dft", "energy_above_hull_meV_per_atom": 0, "magnetic_order": "none"}, "notes_on_the_results": {"notes": ["Another cut of this face gives 1.15 J/m²."]}, "run_times": {"this_property": ["The learned potential PET-OMat, first guess at the structure, which DFT may not use (10 atoms): 11 s on 4 vCPUs (AMD EPYC).", "The learned potential PET-OMat, screening and relaxations of candidate slabs, 3 runs (at most 112 atoms): from 31 s (1 face) to 5.4 min (13 faces) on 16 vCPUs (AMD EPYC), summing to 6.8 min.", "r²SCAN relaxation in a fixed cell, 4 runs (cell with vacuum): from 35 s (20 atoms, 81 k-points, 6 steps) to 2.4 min (40 atoms, 36 k-points, 5 steps) on 16 vCPUs (Intel Xeon), summing to 6.2 min.", "r²SCAN single point, 8 runs: from 11 s (10 atoms, 1,183 k-points) to 91 s (40 atoms, 81 k-points, cell with vacuum) on 16 vCPUs, summing to 5.3 min.", "Together these used 4.9 vCPU-hours.", "These runs were for 4 cuts of its faces together."]}}